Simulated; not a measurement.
{"formula": "Al2Mo3O12", "space_group": "P2_1/c", "property": "relaxed structure and ground state", "method": {"name": "r²SCAN+D4", "program": "dft", "in_general": "The crystal is relaxed with density functional theory in a plane-wave PAW code, using r²SCAN+D4, with spin. That is r²SCAN, a meta-GGA functional, with the D4 correction for dispersion forces. DFT starts from a learned potential's guess (PET-MAD or PET-OMat) where that lies near the starting structure, and from the starting structure too where the guess goes far. A few collinear magnetic orders are tried wherever a moment survives, and the relaxation keeps the starting symmetry unless such an order lowers it. All this is at 0 K, for perfectly ordered crystals, without zero-point energy, spin–orbit coupling or a Hubbard U. D4 adds an attraction between pairs of atoms, whose strength goes by their elements, their numbers of neighbours and their estimated charges, and a term for triples. For many elements the pairs' strength can change abruptly with the number of neighbours, which put steps of up to 40 meV per atom in the energies of their measured crystals as we scaled the cells. Such steps turned up with Be, Na, Mg, K, Ca, Cr, Mn, Fe, Co, Ni, Rb, Sr, Tc, Ru, Pd, In, Sn, Cs, Ba, Eu, Re, Os, Tl and Pb, though seldom with some of them. Smaller ones, of up to about 7 meV per atom, also turned up with some of the other elements, most often Mo and W."}, "structure": {"cell": {"a": 15.396, "b": 9.029, "c": 15.355, "beta": 109.14}, "sites": [["Al", "4e", 0.0495, 0.0387, 0.1769], ["Al", "4e", 0.1856, 0.0265, 0.5665], ["Al", "4e", 0.3188, 0.5365, 0.437], ["Al", "4e", 0.4197, 0.5205, 0.8118], ["Mo", "4e", 0.0183, 0.7459, 0.0158], ["Mo", "4e", 0.1352, 0.1249, 0.7751], ["Mo", "4e", 0.2158, 0.6278, 0.8633], ["Mo", "4e", 0.253, 0.1125, 0.1123], ["Mo", "4e", 0.3836, 0.6168, 0.2334], ["Mo", "4e", 0.4876, 0.2475, 0.4932], ["O", "4e", 0.004, 0.6096, 0.587], ["O", "4e", 0.0197, 0.6847, 0.4083], ["O", "4e", 0.0478, 0.4988, 0.2789], ["O", "4e", 0.0735, 0.1208, 0.503], ["O", "4e", 0.0963, 0.19, 0.265], ["O", "4e", 0.1217, 0.6515, 0.0697], ["O", "4e", 0.1247, 0.5994, 0.7595], ["O", "4e", 0.1459, 0.072, 0.1255], ["O", "4e", 0.169, 0.084, 0.6793], ["O", "4e", 0.1975, 0.5304, 0.9548], ["O", "4e", 0.2333, 0.1097, 0.8742], ["O", "4e", 0.228, 0.6809, 0.3859], ["O", "4e", 0.249, 0.2068, 0.5677], ["O", "4e", 0.276, 0.5173, 0.5375], ["O", "4e", 0.295, 0.5666, 0.1328], ["O", "4e", 0.3194, 0.567, 0.8512], ["O", "4e", 0.3397, 0.1012, 0.2204], ["O", "4e", 0.3602, 0.5587, 0.3331], ["O", "4e", 0.3938, 0.6887, 0.735], ["O", "4e", 0.4098, 0.1073, 0.988], ["O", "4e", 0.4032, 0.6835, 0.4998], ["O", "4e", 0.4472, 0.1401, 0.3932], ["O", "4e", 0.4857, 0.5314, 0.2323], ["O", "4e", 0.4999, 0.639, 0.9078]], "relaxed_in": "r²SCAN+D4", "starting_structure": "a measured one from the Crystallography Open Database", "before_relaxation": {"space_group": "P2_1/c", "cell": {"a": 15.425, "b": 9.044, "c": 15.38, "beta": 109}, "sites": [["Al", "4e", 0.05, 0.046, 0.177], ["Al", "4e", 0.179, 0.029, 0.562], ["Al", "4e", 0.313, 0.526, 0.432], ["Al", "4e", 0.42, 0.521, 0.811], ["Mo", "4e", 0.018, 0.745, 0.0154], ["Mo", "4e", 0.1318, 0.122, 0.7738], ["Mo", "4e", 0.2194, 0.626, 0.8663], ["Mo", "4e", 0.2563, 0.111, 0.113], ["Mo", "4e", 0.3805, 0.618, 0.2335], ["Mo", "4e", 0.4888, 0.247, 0.4923], ["O", "4e", 0.0095, 0.608, 0.5897], ["O", "4e", 0.0155, 0.68, 0.4064], ["O", "4e", 0.046, 0.501, 0.2805], ["O", "4e", 0.0737, 0.128, 0.5022], ["O", "4e", 0.0958, 0.19, 0.2648], ["O", "4e", 0.1197, 0.646, 0.0667], ["O", "4e", 0.1236, 0.599, 0.7616], ["O", "4e", 0.1482, 0.069, 0.1282], ["O", "4e", 0.1676, 0.083, 0.6779], ["O", "4e", 0.2013, 0.528, 0.9563], ["O", "4e", 0.2314, 0.105, 0.8707], ["O", "4e", 0.2307, 0.683, 0.3892], ["O", "4e", 0.2506, 0.208, 0.5708], ["O", "4e", 0.2727, 0.515, 0.5369], ["O", "4e", 0.2946, 0.57, 0.1326], ["O", "4e", 0.3225, 0.557, 0.8495], ["O", "4e", 0.3445, 0.098, 0.2175], ["O", "4e", 0.3562, 0.563, 0.3312], ["O", "4e", 0.397, 0.697, 0.7363], ["O", "4e", 0.4036, 0.115, 0.986], ["O", "4e", 0.4073, 0.673, 0.5047], ["O", "4e", 0.4471, 0.139, 0.3917], ["O", "4e", 0.4817, 0.52, 0.2317], ["O", "4e", 0.498, 0.642, 0.9096]]}}, "values": {"volume_Å3_per_atom": 14.83, "density_g_per_cm3": 3.52, "formation_energy_eV_per_atom": -2.484, "band_gap_eV": 4.26, "least_direct_gap_eV": 4.26, "magnetic_order": "none"}, "measured": ["The calculation began from the structure of COD 1530062 (Harrison et al., Journal of Solid State Chemistry, 1988)."], "notes_on_the_results": {"notes": ["Relaxed Al₂Mo₃O₁₂: space group P2_1/c, 136 atoms in the primitive cell, 14.83 Å³ per atom, 3.52 g/cm³", "Neighbours: Al1, Al2, Al3 and Al4 have 6 O at 1.85 to 1.92 Å [AlO₆ octahedron, angles 87 to 93°]. Mo1, Mo2, Mo3, Mo4, Mo5 and Mo6 have 4 O at 1.75 to 1.77 Å [MoO₄ tetrahedron]. O1, O2, O3, O4, O5, O6, O7, O8, O9, O10, O11, O12, O13, O14, O15, O16, O17, O18, O19, O20, O21, O22, O23 and O24 have 1 Mo at 1.75 to 1.77 Å and 1 Al at 1.85 to 1.92 Å (Mo–O–Al 135 to 170°). The shortest Al–Mo distance is 3.41 Å.", "Formation energy: −2.484 eV per atom, from fcc Al (space group Fm-3m), bcc Mo (space group Im-3m) and O₂ molecules.", "Magnetism: no moments survive from a start with parallel spins.", "Band gap (r²SCAN+D4): 4.26 eV, direct, at Γ. The conduction bands are as low at the zone-boundary point k = (0.5, 0.5, −0.5), to within 0.01 eV. Here k is in the reciprocal axes of the conventional cell."]}, "run_times": {"this_calculation": ["The learned potential PET-MAD, first guess at the structure, which DFT may not use (136 atoms): 55 s on 4 vCPUs (AMD EPYC).", "r²SCAN+D4 single point, 2 runs (136 atoms): 54 s (9 k-points, spin-polarised) and 58 s (24 k-points) on 16 vCPUs (AMD EPYC).", "r²SCAN+D4 relaxation (136 atoms, 9 k-points, 7 steps): 92 s on 16 vCPUs (AMD EPYC).", "r²SCAN+D4 single point with band energies, 2 runs (136 atoms, 9 k-points): 81 s (bands at 22 k-points) and 2.0 min (bands at 27 k-points) on 16 vCPUs.", "Together these used 1.9 vCPU-hours."]}}